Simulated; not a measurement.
{"formula": "Ba2CaCu2HgO6", "space_group": "P4/mmm", "property": "a calculation that gave no result", "of": {"calculation": "the spins' linear response", "settings": {"transition": "Néel", "functional": "r2SCAN"}}, "method": {"name": "the spins' linear response, for the crystal as relaxed in r²SCAN+U (U = 3 eV on Cu)", "program": "dft"}, "notes": ["The remaining notes are on the crystal's structure and ground state.", "In our tests on ten oxides and oxychlorides of divalent Cu, the gap in r²SCAN with a U missed measured ones by 0.4 eV on average, and was from 1.0 too narrow to 0.4 too wide.", "r²SCAN+U can choose the wrong magnetic order, or give one to a crystal that really has none."], "structure": {"cell": {"a": 3.874, "c": 12.791}, "sites": [["Ba", "2g", 0, 0, 0.2704], ["Ca", "1a", 0, 0, 0], ["Cu", "2h", 0.5, 0.5, 0.1178], ["Hg", "1d", 0.5, 0.5, 0.5], ["O", "2h", 0.5, 0.5, 0.3457], ["O", "4i", 0, 0.5, 0.1215]], "relaxed_in": "r²SCAN+U (U = 3 eV on Cu)", "starting_structure": "a calculated one from the Materials Project"}, "ground_state": {"method": "r²SCAN+U", "program": "dft", "energy_above_hull_meV_per_atom": 2, "magnetic_order": "antiferromagnetic"}, "notes_on_the_results": {"notes": ["The calculation in r²SCAN gave no ordering temperature. The response leaves out the U with which the crystal was relaxed. The response couldn't be completed, as happens where a moment dies on the finer mesh or the state is unstable, so there are no values."]}, "run_times": {"this_calculation": ["r²SCAN single point (24 atoms, 75 k-points, spin-polarised, light settings): 18 s on 16 vCPUs (AMD EPYC).", "r²SCAN single point with exchange couplings, stopped by an error (24 atoms, 72 k-points, spin-polarised): 4.6 min on 16 vCPUs (AMD EPYC).", "Together these used 78 vCPU-minutes."]}}